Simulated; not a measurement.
{"formula": "C16H12Cl2F2N2", "space_group": "P2_1/c", "property": "Bader charges", "method": {"name": "r²SCAN+rVV10, with Bader's analysis of the density", "program": "our DFT code", "known_error": "In our tests on over 100 crystals, our DFT code's and VASP's mean charges of an element differed by 0.01 e in the median, and by about 0.3 e at most, in perchlorates, where our DFT code's match a calculation with all the electrons."}, "notes": ["Sites are numbered by element in the order of the structure's list, and are given only where an element's atoms differ by 0.05 e or more.", "A Bader charge is not an oxidation state: in a salt it's usually smaller, and in an alloy it also counts how the atoms share the space.", "Our own script averages the atoms' charges, and gives any maximum of the density on a bond between two like atoms of a non-metal or metalloid to those atoms.", "The remaining notes are on the crystal's structure and ground state.", "In a crystal of molecules, the gap in r²SCAN+rVV10 was typically 35 to 45% narrower than by G₀W₀ in our tests."], "values": {"mean_charges_e": {"C": 0.22, "H": 0.06, "N": -1.24, "Cl": -0.22, "F": -0.69}, "charges_of_unlike_sites_e": {"C1": 0.38, "C2": 0.75, "C3": -0.02, "C4": 0.03, "C5": -0.01, "C6": 0.54, "C7": 0.01, "C8": 0.09, "H1": 0.02, "H2": 0.07, "H3": 0.08, "H4": 0.03, "H5": 0.1, "H6": 0.07}, "mean_basin_volumes_Å3": {"C": 9.4, "H": 6.7, "N": 15.4, "Cl": 28.1, "F": 15.7}}, "structure": {"cell": {"a": 7.057, "b": 11.29, "c": 10.278, "beta": 121.07}, "sites": [["C", "4e", 0.1171, 0.0178, 0.0626], ["C", "4e", 0.1968, 0.0333, 0.3108], ["C", "4e", 0.2318, 0.6326, 0.9846], ["C", "4e", 0.2386, 0.5117, 0.9569], ["C", "4e", 0.2621, 0.6719, 0.1218], ["C", "4e", 0.2784, 0.0675, 0.5723], ["C", "4e", 0.2989, 0.5909, 0.2347], ["C", "4e", 0.3059, 0.0292, 0.7093], ["H", "4e", 0.1314, 0.1149, 0.0689], ["H", "4e", 0.1894, 0.1298, 0.2971], ["H", "4e", 0.1983, 0.6938, 0.8939], ["H", "4e", 0.2338, 0.516, 0.5314], ["H", "4e", 0.2537, 0.7346, 0.6425], ["H", "4e", 0.322, 0.6199, 0.3423], ["N", "4e", 0.168, 0.536, 0.7045], ["Cl", "4e", 0.3404, 0.1324, 0.8433], ["F", "4e", 0.29, 0.1839, 0.551]], "relaxed_in": "r²SCAN+rVV10", "starting_structure": "a measured one from the Crystallography Open Database"}, "ground_state": {"method": "r²SCAN+rVV10", "program": "our DFT code", "energy_above_hull_meV_per_atom": 338, "magnetic_order": "none"}, "run_times": {"this_property": ["Our DFT code, r²SCAN+rVV10 single point with Bader charges (68 atoms, 60 k-points): 68 s on 16 vCPUs (Intel Xeon)."]}}